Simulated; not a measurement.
{"formula": "Rb2Cu(O2)Cl4", "space_group": "I4/mmm", "property": "refractive index and optical absorption", "method": {"name": "r²SCAN+rVV10 by independent particles, moved to HSE06's gap, without excitons, local fields, phonons or spin–orbit coupling", "program": "dft", "known_error": "We have no test on magnets, and in our tests on 54 other crystals with direct gaps over 1.2 eV, it missed the refractive index measured below the gap by 3% on average."}, "notes": ["The onsets share the error of HSE06's gap. In our tests on nine magnetic oxides of copper, HSE06's gap was always wider than the measured one, by 1.4 eV on average.", "The remaining notes are on the crystal's structure and ground state.", "Without a U, the gap in r²SCAN+rVV10 of a compound with moments on an open d shell can be several times too narrow.", "r²SCAN+rVV10 can choose the wrong magnetic order, or give one to a crystal that really has none."], "caution": "Some of these results are doubtful; see the notes after them.", "values": {"refractive_index_at_long_wavelengths": 1.63, "electronic_permittivity": 2.66, "refractive_index_at_589_nm": 1.66, "refractive_index_at_589_nm_by_polarisation": {"across c": 1.69, "along c": 1.59}, "birefringence_at_long_wavelengths": 0.088, "birefringence_at_589_nm": 0.109, "abbe_number": 30, "onset_of_direct_absorption_at_1_per_μm_eV": 3.98, "onset_above_band_gap_eV": 1.07, "onset_of_direct_absorption_at_10_per_μm_eV": 4.33, "direct_absorption_at_589_nm_per_μm": 0, "efficiency_of_an_ideal_solar_cell_0.5_μm_thick_by_direct_absorption_percent": 0.1}, "structure": {"cell": {"a": 7.584, "c": 8.014}, "sites": [["Rb", "4d", 0, 0.5, 0.25], ["Cu", "2a", 0, 0, 0], ["O", "4e", 0, 0, 0.4248], ["Cl", "8h", 0.2112, 0.2112, 0]], "relaxed_in": "r²SCAN+rVV10", "starting_structure": "a calculated one, made by putting other elements into a structure from the Materials Project or the Crystallography Open Database and relaxing it with the learned potential PET-OMat"}, "ground_state": {"method": "r²SCAN+rVV10", "program": "dft", "energy_above_hull_meV_per_atom": 24, "magnetic_order": "antiferromagnetic"}, "notes_on_the_results": {"notes": ["Every transition is moved up by 1.70 eV, which makes the least direct gap 3.11 eV, as in HSE06. The band gap in HSE06 is 2.91 eV, and without phonons nothing is absorbed between the two.", "The transition across r²SCAN+rVV10's least direct gap is forbidden or nearly so: its Kane energy 2|p|²/m is under 0.01 eV. The first transition at that point whose mean Kane energy is 1 eV or more lies 2.78 eV higher.", "Direct absorption that is under 1 per μm, but can still matter in a thick piece, begins at the least direct gap of 3.11 eV.", "Some polarisation reaches 1 per μm at 3.97 eV, and at 4.48 eV all of them do, a spread of 0.51 eV. By axis, it is first reached at 3.97 eV across c and 4.48 eV along c. In between, the strongest absorption falls back to 0.72 per μm, at 4.08 eV.", "Up to 10 eV, the mean ε₂, smoothed by 0.1 eV, has peaks of 2.0 at 4.4 eV, 3.4 at 5.9 eV and 3.7 at 9.5 eV.", "The mean indices, the absorption, its onsets and the efficiency are from n and k averaged over the three principal polarisations, whose permittivities are the eigenvalues of the complex tensor. The electronic permittivity is the mean of those eigenvalues in the static limit, and so needn't be the mean index squared.", "Sunlight (AM1.5G) offers 2.4 mA/cm² above the band gap of 2.91 eV, of which a film 500 nm thick on a mirror, with no reflection at its front, absorbs 0.0 by direct transitions. With only the radiative loss of a perfect absorber with that gap, a film's efficiency would be 0.1%. That is as uncertain as the absorption near the edge.", "The shift exceeds the gap that it corrects, so the strength of the absorption near the edge is uncertain. Where that absorption is strong, the index is uncertain too, even at long wavelengths. In a magnet one shift for all transitions is crude, and those within an ion's own shell, which colour many such crystals, are missing. Local fields, which are strong in a molecule or a molecular ion, would lower the index most along its bonds, and can halve the birefringence."]}, "run_times": {"this_property": ["HSE06 single point with band energies (18 atoms, 3×3×3 k-mesh, bands at 5 k-points, spin-polarised): 73 s on 16 vCPUs (Intel Xeon).", "PBEsol+U single point (18 atoms, 8 k-points, spin-polarised): 10 s on 4 vCPUs (Intel Xeon).", "PBEsol+U single point (18 atoms, 8 k-points, spin-polarised): 10 s on 16 vCPUs (Intel Xeon).", "PBEsol+U search for the lowest filling of the orbitals (18 atoms, 8 k-points, spin-polarised, light settings): 13 s on 4 vCPUs (Intel Xeon).", "HSE06 single point with band energies (18 atoms, 3×3×3 k-mesh, bands at 5 k-points, spin-polarised): 4.2 min on 32 vCPUs (Intel Xeon).", "r²SCAN+rVV10 single point with independent-particle optics, 2 runs (18 atoms, 96 k-points, spin-polarised): 59 s (1 k-point for the optics, 28 empty bands) and 35 min (84 empty bands, k·p interpolation between the k-points) on 4 vCPUs (Intel Xeon).", "Together these used 5.1 vCPU-hours."]}}